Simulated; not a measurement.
{"formula": "LiMgPdF6", "space_group": "P4_2nm", "property": "refractive index and optical absorption", "method": {"name": "r²SCAN by independent particles, moved to HSE06's gap, without excitons, local fields, phonons or spin–orbit coupling", "program": "dft", "known_error": "We have no test on magnets, and in our tests on 54 other crystals with direct gaps over 1.2 eV, it missed the refractive index measured below the gap by 3% on average."}, "notes": ["The onsets share the error of HSE06's gap. In our one test on a magnet of a 4d or 5d metal HSE06's gap was about 2 eV wider than the measured one, and in 44 magnetic insulators of 3d metals it missed by 0.7 eV on average.", "The remaining notes are on the crystal's structure and ground state.", "r²SCAN can choose the wrong magnetic order, or give one to a crystal that really has none."], "caution": "Some of these results are doubtful; see the notes after them.", "values": {"refractive_index_at_long_wavelengths": 1.63, "electronic_permittivity": 2.65, "refractive_index_at_589_nm": 1.66, "refractive_index_at_589_nm_by_polarisation": {"across c": 1.64, "along c": 1.69}, "birefringence_at_long_wavelengths": 0.041, "birefringence_at_589_nm": 0.049, "abbe_number": null, "onset_of_direct_absorption_at_1_per_μm_eV": 4.03, "onset_above_band_gap_eV": 1.61, "onset_of_direct_absorption_at_10_per_μm_eV": 5.72, "direct_absorption_at_589_nm_per_μm": 0, "efficiency_of_an_ideal_solar_cell_0.5_μm_thick_by_direct_absorption_percent": 2.4}, "structure": {"cell": {"a": 4.595, "c": 9.502}, "sites": [["Li", "2a", 0, 0, 0], ["Mg", "2a", 0, 0, 0.3442], ["Pd", "2a", 0, 0, 0.6742], ["F", "4c", 0.1995, 0.1995, 0.5025], ["F", "4c", 0.2017, 0.2017, 0.1771], ["F", "4c", 0.2014, 0.2014, 0.8431]], "relaxed_in": "r²SCAN", "starting_structure": "a calculated one from the Alexandria database"}, "ground_state": {"method": "r²SCAN", "program": "dft", "energy_above_hull_meV_per_atom": 36, "magnetic_order": "ferromagnetic", "kind_of_order_is_decided_in_this_method": false}, "notes_on_the_results": {"notes": ["Every transition is moved up by 1.73 eV, which makes the least direct gap 2.42 eV, as in HSE06. That is also its band gap.", "The transition across r²SCAN's least direct gap, at M, is forbidden or nearly so: its Kane energy 2|p|²/m is under 0.01 eV. No transition at that point up to 3.0 eV higher has a mean Kane energy of 1 eV.", "Direct absorption that is under 1 per μm, but can still matter in a thick piece, begins at the least direct gap of 2.42 eV.", "Some polarisation reaches 1 per μm at 2.85 eV, but from 2.89 to 3.99 eV none does, and only at 4.04 eV do they all. By axis, it is first reached at 4.04 eV across c and 2.85 eV along c. In between, the strongest absorption falls back to 0.00 per μm, at 3.06 eV.", "Up to 9 eV, the mean ε₂, smoothed by 0.1 eV, has peaks of 0.34 at 4.9 eV and 3.9 at 7.0 eV.", "The mean index rises by 0.0200 from 656 to 486 nm, for an Abbe number of 32.9, which doesn't count, since the crystal absorbs at or near those wavelengths.", "Sunlight (AM1.5G) offers 7.3 mA/cm² above the band gap of 2.42 eV, of which a film 500 nm thick on a mirror, with no reflection at its front, absorbs 1.3. With only the radiative loss of a perfect absorber with that gap, a film's efficiency would be 2.4%. That is as uncertain as the absorption near the edge.", "The shift exceeds the gap that it corrects, so the strength of the absorption near the edge is uncertain. Where that absorption is strong, the index is uncertain too, even at long wavelengths. In a magnet one shift for all transitions is crude, and those within an ion's own shell, which colour many such crystals, are missing.", "A weaker band lies below the main absorption, and the onset at 1 per μm may be either's.", "The remaining notes are on the crystal's structure and ground state.", "The magnetic order is undecided, since the lowest states are too close to rank with confidence.", "The gap depends on the order: in r²SCAN and on the same k-points, another state, with opposed spins and no net moment, has a gap that is 0.05 eV wider.", "Without a U, the gap in r²SCAN of a compound with moments on an open d shell can be several times too narrow."]}, "run_times": {"this_property": ["HSE06 single point with band energies (18 atoms, 75 k-points, bands at 5 k-points, spin-polarised): 87 s on 16 vCPUs (Intel Xeon).", "r²SCAN single point with independent-particle optics (18 atoms, 200 k-points, 132 bands, k·p interpolation between the k-points, spin-polarised): 3.6 min on 4 vCPUs (Intel Xeon).", "r²SCAN single point with independent-particle optics (18 atoms, 200 k-points, 1 k-point for the optics, 33 empty bands, spin-polarised): 2.7 min on 4 vCPUs (Intel Xeon).", "Together these used 48 vCPU-minutes."]}}